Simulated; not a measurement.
{"formula": "Fe2O3", "space_group": "R-3c", "property": "the elastic constants, and the bulk, shear and Young's moduli", "method": {"name": "small strains, starting from the crystal as relaxed in rev-vdW-DF2", "program": "VASP 6.6.1", "run_in": "rev-vdW-DF2", "as_run": ["VASP strained the relaxed crystal, in rev-vdW-DF2."], "in_general": "The cell is strained slightly along each independent direction, its atoms are relaxed, and the elastic constants are read from the stresses, in the ground state's own method and magnetic order. The moduli are Hill's means for a dense polycrystal at 0 K. They say how a perfect crystal gives at first, and nothing of when it yields or breaks. Our DFT code, VASP or ABINIT gives the forces and stresses, and our own scripts fit the constants to them. Outside our DFT code they also relax the atoms, and they correct VASP's stress for its cutoff."}, "notes": ["VASP strained the relaxed crystal, in rev-vdW-DF2."], "values": {"bulk_modulus_in_GPa": 174, "shear_modulus_in_GPa": 74, "Young's_modulus_in_GPa": 195}, "structure": {"cell": {"a": 4.972, "c": 13.741}, "sites": [["Fe", "12c", 0, 0, 0.1443], ["O", "18e", 0.3091, 0, 0.25]], "relaxed_in": "rev-vdW-DF2", "starting_structure": "a measured one from the Crystallography Open Database"}, "notes_on_the_results": {"notes": ["Elastic constants in GPa (atoms relaxed under strains of about 1%, x along a and y in the plane of a and b): C₁₁ = 288, C₁₂ = 133, C₁₃ = 115, C₃₃ = 268, C₄₄ = 69.0, C₁₄ = 11.3.", "A polycrystal, by Hill's mean: bulk modulus 174 GPa, shear modulus 74.1 GPa, Young's modulus 195 GPa, Poisson's ratio 0.31."]}, "run_times": {"this_calculation": ["The learned potential PET-OMat, finite-difference Hessian to precondition DFT's relaxation, 5 runs (10 atoms): 9 to 10 s each on 4 vCPUs (AMD EPYC), summing to 48 s.", "VASP, rev-vdW-DF2 relaxation in a fixed cell for the elastic constants, 5 runs (10 atoms, 675 k-points, spin-polarised): from 4.2 min (3 steps) to 24 min (4 steps) on 16 vCPUs (AMD EPYC), summing to 91 min.", "Together these used 24 vCPU-hours."]}}